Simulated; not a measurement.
{"formula": "Mg2C", "space_group": "Fm-3m", "property": "self-trapping of a carrier as a small polaron", "of": {"carrier": "electron"}, "method": {"name": "r²SCAN supercell at one k-point, searched from several distortions in PBEsol, with the carrier's self-interaction avoided by taking its energy from an orbital of the distorted, neutral cell and its forces from a run with a twentieth of it", "program": "VASP 6.6.1, with our DFT code for the permittivities", "known_error": "In 34 cases in oxides and halides, of which only three were free holes, it agreed with measurement on whether a carrier traps itself."}, "notes": ["A starting distortion around a single atom was calculated for Mg, and for no other element.", "The remaining notes are on the crystal's structure and ground state.", "The gap in r²SCAN is typically 20 to 30% too narrow, by our tests."], "values": {"trapping_energy_eV": 0.0}, "structure": {"cell": {"a": 5.422}, "sites": [["Mg", "8c", 0.25, 0.25, 0.25], ["C", "4a", 0, 0, 0]], "relaxed_in": "r²SCAN", "starting_structure": "a calculated one from the Materials Cloud three-dimensional crystals database, as copied in the data set Massive Atomic Diversity"}, "ground_state": {"method": "r²SCAN", "program": "our DFT code", "energy_above_hull_meV_per_atom": 161, "magnetic_order": "none"}, "notes_on_the_results": {"notes": ["The supercell has 60 atoms, and its images lie 10.1 Å apart. In that cell, at one mean-value k-point, away from Γ, VASP relaxed two starting distortions with PBEsol, in which none bound the electron, and then the likeliest of them with r²SCAN. In r²SCAN, at that k-point, the undistorted cell's lowest empty orbital is 67% on Mg and 33% on C, counting only what lies within spheres about the atoms, which would miss much of it if it is s-like.", "No self-trapped electron was found. From the likeliest starting structure it spread too far to count as localised in both functionals, even when the forces that it exerts on the atoms were artificially increased. So the trapping energy is given as 0. A large polaron, wider than the cell, isn't ruled out."]}, "run_times": {"this_property": ["Our DFT code, r²SCAN single point (3 atoms, 6×6×6 k-mesh): 4 s on 4 vCPUs (AMD EPYC).", "Our DFT code, r²SCAN DFPT Γ-point phonons, permittivity and Born charges with their ground state (3 atoms, 7×7×7 k-mesh, further k-points of its own for the field's response): 9 s on 4 vCPUs (AMD EPYC)."]}}